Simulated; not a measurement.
{"formula": "YTe3", "space_group": "Cmcm", "property": "sound speeds, the Debye temperature, and rough estimates of the thermal conductivity", "method": {"name": "Christoffel's equation for sound, starting from the crystal as relaxed in vdW-DF-cx", "program": "VASP 6.6.1", "in_general": "The elastic constants, from strained cells in the ground state's own method, give the speeds and the Debye temperature. Cahill's model gives the conductivity of a glass, and Slack's formula a rough one for the crystal, with no scattering calculated and the anharmonicity guessed from Poisson's ratio. In our test on 51 measured crystals, with r²SCAN's elastic constants, Slack's was typically off by a factor of 2.6, either way. The ground state's own program gives the stresses. Our own scripts fit the elastic constants to them, and apply the published formulas."}, "values": {"longitudinal_sound_speed_of_a_polycrystal_in_km/s": null, "shear_sound_speed_of_a_polycrystal_in_km/s": null, "Debye_mean_of_the_sound_speeds_in_km/s": null, "highest_sound_speed_in_any_direction_in_km/s": null, "lowest_sound_speed_in_any_direction_in_km/s": null, "acoustic_impedance_of_a_polycrystal_in_MRayl": null, "Debye_temperature_from_the_elastic_constants_in_K": null, "least_lattice_thermal_conductivity_at_300_K_by_Cahill's_model_in_W/(m_K)": null, "lattice_thermal_conductivity_at_300_K_by_Slack's_formula_in_W/(m_K)": null}, "structure": {"cell": {"a": 4.297, "b": 25.334, "c": 4.304}, "sites": [["Y", "4c", 0, 0.1691, 0.25], ["Te", "4c", 0, 0.2943, 0.25], ["Te", "4c", 0, 0.5712, 0.25], ["Te", "4c", 0, 0.9288, 0.25]], "relaxed_in": "vdW-DF-cx", "starting_structure": "a calculated one from the Materials Project"}, "notes_on_the_results": {"notes": ["Sound, from the elastic constants by VASP's vdW-DF-cx: not settled, since a strained cell's calculation failed."]}, "run_times": {"this_calculation": ["The learned potential PET-OMat, finite-difference Hessian to precondition DFT's relaxation, 3 runs (8 atoms): 9 to 10 s each on 4 vCPUs (AMD EPYC), summing to 28 s.", "VASP, vdW-DF-cx relaxation in a fixed cell for the elastic constants, 2 runs (8 atoms, 16×16×16 k-mesh): 3.2 h (6 steps) and 5.9 h (12 steps) on 16 vCPUs (AMD EPYC).", "VASP, vdW-DF-cx relaxation in a fixed cell for the elastic constants, unfinished (8 atoms, 16×16×16 k-mesh): 6.0 h on 16 vCPUs (AMD EPYC).", "Together these used 241 vCPU-hours."]}}